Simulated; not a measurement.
{"formula": "Y4Ag3Au2", "space_group": "P-3m1", "property": "Bader charges", "method": {"name": "r²SCAN, with Bader's analysis of the density", "program": "our DFT code", "known_error": "In our tests on over 100 crystals, our DFT code's and VASP's mean charges of an element differed by 0.01 e in the median, and by about 0.3 e at most, in perchlorates, where our DFT code's match a calculation with all the electrons."}, "notes": ["Sites are numbered by element in the order of the structure's list, and are given only where an element's atoms differ by 0.05 e or more.", "A Bader charge is not an oxidation state: in a salt it's usually smaller, and in an alloy it also counts how the atoms share the space.", "Our own script averages the atoms' charges, and gives any maximum of the density on a bond between two like atoms of a non-metal or metalloid to those atoms.", "Electrons between the atoms, as in an electride, count as an atom's unless the density has a maximum there.", "The values leave out spin–orbit coupling."], "values": {"mean_charges_e": {"Y": 1.62, "Ag": -0.95, "Au": -1.83}, "charges_of_unlike_sites_e": {"Y1": 1.59, "Y2": 1.66, "Ag1": -1.11, "Ag2": -0.87}, "mean_basin_volumes_Å3": {"Y": 16.6, "Ag": 25.5, "Au": 31.2}}, "structure": {"cell": {"a": 4.94, "c": 9.717}, "sites": [["Y", "2c", 0, 0, 0.3356], ["Y", "2d", "1/3", "2/3", 0.1166], ["Ag", "1a", 0, 0, 0], ["Ag", "2d", "1/3", "2/3", 0.5012], ["Au", "2d", "1/3", "2/3", 0.8105]], "relaxed_in": "r²SCAN", "starting_structure": "a calculated one from the Alexandria database"}, "ground_state": {"method": "r²SCAN", "program": "our DFT code", "energy_above_hull_meV_per_atom": 84, "magnetic_order": "none"}, "run_times": {"this_property": ["Our DFT code, r²SCAN single point with Bader charges (9 atoms, 500 k-points): 31 s on 4 vCPUs (Intel Xeon)."]}}